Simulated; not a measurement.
{"formula": "LiAgSnCl6", "space_group": "P-31c", "property": "refractive index and optical absorption", "method": {"name": "r²SCAN by independent particles, moved to HSE06's gap, without excitons, local fields, phonons or spin–orbit coupling", "program": "dft", "known_error": "In our tests on 54 crystals with direct gaps over 1.2 eV, it missed the refractive index measured below the gap by 3% on average, while Abbe numbers were about a quarter too high, and absorption near the edge was often only half the measured."}, "notes": ["The onsets share the error of HSE06's gap. In our tests on 80 compounds of Cu or Ag, HSE06 missed the measured gap by 0.35 eV on average, and was usually too narrow.", "The remaining notes are on the crystal's structure and ground state.", "r²SCAN puts Cu's and Ag's filled d levels too high, so such a compound's gap is typically 1 to 2 eV too narrow, and can close."], "structure": {"cell": {"a": 6.399, "c": 11.936}, "sites": [["Li", "2c", "1/3", "2/3", 0.25], ["Ag", "2b", 0, 0, 0], ["Sn", "2d", "2/3", "1/3", 0.25], ["Cl", "12i", 0.0112, 0.359, 0.6321]], "relaxed_in": "r²SCAN", "starting_structure": "a calculated one from the Alexandria database"}, "values": {"refractive_index_at_long_wavelengths": 1.9, "electronic_permittivity": 3.59, "refractive_index_at_589_nm": 1.96, "refractive_index_at_589_nm_by_polarisation": {"across c": 1.95, "along c": 1.96}, "birefringence_at_long_wavelengths": 0.004, "birefringence_at_589_nm": 0.01, "abbe_number": 17, "onset_of_direct_absorption_at_1_per_μm_eV": 3.42, "onset_above_band_gap_eV": 0.46, "onset_of_direct_absorption_at_10_per_μm_eV": 3.53, "direct_absorption_at_589_nm_per_μm": 0, "efficiency_of_an_ideal_solar_cell_0.5_μm_thick_by_direct_absorption_percent": 1.8}, "ground_state": {"method": "r²SCAN", "program": "dft", "energy_above_hull_meV_per_atom": 8, "magnetic_order": "none"}, "notes_on_the_results": {"notes": ["Every transition is moved up by 0.95 eV, which makes the least direct gap 2.96 eV, as in HSE06. That is also its band gap.", "The transition across r²SCAN's least direct gap, at Γ, is forbidden or nearly so: its Kane energy 2|p|²/m is under 0.01 eV. The first transition at that point whose mean Kane energy is 1 eV or more lies 1.16 eV higher.", "Direct absorption that is under 1 per μm, but can still matter in a thick piece, begins at the least direct gap of 2.96 eV.", "The polarisations' onsets lie close together: their spread, from where one reaches 1 per μm to where all do, is 0.03 eV.", "Up to 10 eV, the mean ε₂, smoothed by 0.1 eV, has peaks of 2.6 at 3.7 eV, 1.2 at 5.1 eV, 1.2 at 6.2 eV and 7.0 at 7.8 eV.", "Sunlight (AM1.5G) offers 2.1 mA/cm² above the band gap of 2.96 eV, of which a film 500 nm thick on a mirror, with no reflection at its front, absorbs 0.7. With only the radiative loss of a perfect absorber with that gap, a film's efficiency would be 1.8%."]}, "run_times": {"this_property": ["HSE06 single point with band energies (18 atoms, 32 k-points, bands at 1 k-point): 38 s on 16 vCPUs (Intel Xeon).", "r²SCAN single point with independent-particle optics (18 atoms, 48 k-points, 157 bands, k·p interpolation between the k-points): 2.1 min on 4 vCPUs (Intel Xeon).", "r²SCAN single point with independent-particle optics (18 atoms, 48 k-points, 1 k-point for the optics, 31 empty bands): 39 s on 4 vCPUs (Intel Xeon).", "Together these used 21 vCPU-minutes."]}}